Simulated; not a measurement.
{"formula": "GeSi3", "space_group": "P-4m2", "property": "point defect", "of": {"defect": "Ge vacancy"}, "method": {"name": "HSE06 supercell at one k-point, with the atoms relaxed from where r²SCAN left them after a search in PBEsol, and corrected for its size, with r²SCAN's changes of energy in a larger supercell of 96 atoms", "program": "VASP 6.6.1, with our DFT code for the band gap and the permittivities, our DFT code for the step to the valence-band top, and pydefect 0.10.1 for the correction", "known_error": "This sort of defect wasn't checked systematically, but donors' levels deeper than 0.1 eV were 0.3 eV from measured ones on average, and anion vacancies' 0.5 eV; those tests had no larger supercell and no relaxation in the hybrid. Any check of this hybrid's levels against measurement, here or in the notes, used r²SCAN's step from the supercell's highest filled level to the valence-band top. None was repeated with the hybrid's own step, which is used here. That step is calculated in our DFT code, and is taken to be the same in VASP."}, "caution": "Some of these results are doubtful; see the notes after them.", "structure": {"cell": {"a": 3.885, "c": 5.493}, "sites": [["Ge", "1a", 0, 0, 0], ["Si", "1c", 0.5, 0.5, 0.5], ["Si", "2g", 0, 0.5, 0.2549]], "relaxed_in": "r²SCAN", "starting_structure": "an ordered model of a disordered alloy, made by putting other elements into a structure from the Materials Project or the Crystallography Open Database and relaxing it with the learned potential PET-OMat"}, "values": {"host_band_gap_eV": 0.93, "stable_charges": null, "transition_levels": [{"charges": "+1/0", "above_valence_band_eV": null, "below_conduction_band_eV": null}, {"charges": "0/-1", "above_valence_band_eV": 0.71, "below_conduction_band_eV": 0.22}, {"charges": "-1/-2", "above_valence_band_eV": 0.91, "below_conduction_band_eV": 0.01}], "capture_of_a_carrier": {"charge_before": -1, "captures": "hole", "zero_phonon_line_eV": 0.71, "relaxation_energy_eV": 0.2, "mean_phonon_energy_meV": 24, "huang_rhys_factor": null, "classical_barrier_to_nonradiative_capture_eV": null, "emission_peak_if_radiative_eV": 0.51, "emission_width_at_300_K_eV": 0.25}}, "ground_state": {"method": "r²SCAN", "program": "our DFT code", "energy_above_hull_meV_per_atom": 8, "magnetic_order": "none"}, "notes_on_the_results": {"notes": ["Charges from +2 to −4 were calculated, in a supercell of 48 atoms whose images lie 10.3 Å apart. There, at one mean-value k-point, away from Γ, VASP relaxed 22 defect structures with PBEsol, and then, with r²SCAN, the best at each charge that the defect held. A relaxation stops, often at its first step in the second functional, once it is predicted to gain under 4 meV more in the first or 8 meV in the second, and that gain is counted. One that runs out of steps may have up to 50 meV left. The size correction (after Kumagai and Oba) uses a static permittivity of 12.3.", "VASP then relaxed the perfect cell and seven of the defect's structures in HSE06, on the same lattice. The perfect cell's atoms hardly moved. The valence-band top is the perfect cell's highest level, moved by HSE06's own step from its k-point to the true top, and the gap of 0.9 eV is HSE06's by our DFT code. The step from the perfect cell's highest filled level to the valence-band top is 0.26 eV, by two HSE06 runs in our DFT code on r²SCAN's structures: the perfect supercell at its one k-point, and the crystal's own cell on a k-mesh. Having only one k-point shifts that level, usually downwards through the exact exchange, and counting the step from it cancels that error.", "A carrier is widely spread in the hybrid. In so small a cell its exchange with itself and the size correction then make its level too deep, so that isn't settled.", "With r²SCAN, VASP also relaxed the states that are stable or nearly so in a larger supercell, of 96 atoms whose images lie 13.5 Å apart, and corrected them likewise. That changed their energies by +0.07 eV at +1, +0.18 eV at 0, +0.14 eV at −1 and −0.02 eV at −2. HSE06 wasn't run in that cell, and its energies at those charges are given the same changes.", "As the Fermi level rises through the gap, the defect's charge seems to go from +1 to 0, then −1, then −2. (+1/0) isn't settled, and came out 0.09 eV above the valence-band top and 0.83 eV below the conduction-band bottom. (0/−1) lies 0.71 eV above the valence-band top and 0.22 eV below the conduction-band bottom. (−1/−2) lies 0.91 eV above the valence-band top and 0.01 eV below the conduction-band bottom.", "Counting from the valence-band top, the study from r²SCAN's energies, in the same gap, has (0/−1) at 0.71 eV.", "At a charge of 0, its 4 nearest Si (at first 2.39 Å away) move about 0.25 Å inwards. At a charge of −1, with one unpaired electron and 54% of the atoms' spin on two Si, its 4 nearest Si (at first 2.39 Å away) move about 0.3 Å inwards. At a charge of +1, with one unpaired electron and 53% of the atoms' spin on two Si, its 4 nearest Si (at first 2.39 Å away) move by up to 0.1 Å outwards and 0.4 Å inwards. At a charge of −2, its 4 nearest Si (at first 2.39 Å away) move by 0.3 to 0.6 Å inwards.", "The defect's own relaxation in HSE06 gained 0.03 eV at +2, 0.01 eV at +1, 0.01 eV at 0, 0.01 eV at −1, 0.01 eV at −2, 0.02 eV at −3 and 0.04 eV at −4. At a charge of +1 a carrier has a wide orbital, which in so small a cell gains up to 0.13 eV too much by exchange with itself, so it may be bound that much less.", "At a charge of −1 the defect can capture a hole from the valence-band top, which frees 0.71 eV. The atoms then move, by 3.2 amu^½ Å in mass-weighted distance, and give 0.20 eV to phonons, so the emission peaks at 0.51 eV. By the forces that set off that motion, the phonons' mean energy is 24 meV. That makes the band 0.16 eV wide at half its height in the cold, and 0.25 eV at 300 K. The classical barrier to capture and the Huang–Rhys factor are too sensitive to the small forces that were left on the initial structure to be given. Any error in HSE06's gap passes into these energies. Stiff modes rule the phonons' mean energy, so a Huang–Rhys factor made from it would be a lower bound. In our one test, HSE06 put the emission of C in GaN 0.6 eV too low.", "That near the conduction-band bottom, and at so high a charge, (−1/−2) may not lie in the gap at all, given the error of the correction for the cell's size.", "The charge −1 is stable by only 0.10 eV, which is within this method's error, so it may not be stable at all.", "The remaining notes are on the crystal's structure and ground state.", "At its size, the gap in r²SCAN is typically 20 to 40% too narrow, by our tests, and can be under half the real one."]}, "run_times": {"this_property": ["Our DFT code, r²SCAN single point (4 atoms, 108 k-points): 3 s on 4 vCPUs (AMD EPYC).", "Our DFT code, HSE06 single point with band energies (4 atoms, 245 k-points, bands at 4 k-points): 32 s on 16 vCPUs (AMD EPYC).", "Our DFT code, r²SCAN single point with band energies (4 atoms, 216 k-points, bands at 4 k-points): 5 s on 4 vCPUs (AMD EPYC).", "Our DFT code, r²SCAN DFPT Γ-point phonons, permittivity and Born charges with their ground state (4 atoms, 256 k-points, 1,372-point k-mesh for the density and further k-points of its own for the field's response): 28 s on 4 vCPUs (AMD EPYC).", "pydefect, finite-size charge corrections, 35 runs: 1 to 3 s each on 4 vCPUs (AMD EPYC), summing to 72 s.", "Our DFT code, HSE06 single point of the perfect supercell for the step to the valence-band top (48 atoms, 1 k-point): 6 s on 16 vCPUs (Intel Xeon).", "Our DFT code, HSE06 single point with band edges for the step to the valence-band top (4 atoms, 245 k-points): 5 s on 16 vCPUs (Intel Xeon).", "Its runs, timed or not, include those on the perfect crystal, and the semilocal search for the defect's structures."]}}